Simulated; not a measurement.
{"formula": "AgAlTeSe", "space_group": "Cc", "property": "Seebeck coefficient against doping and temperature", "of": {"carriers": "holes"}, "method": {"name": "Boltzmann equation at a constant relaxation time, on HSE06's bands with spin–orbit coupling, as our own script fitted them to its levels and r²SCAN's", "program": "The DFT code and BoltzTraP2 26.3.1", "known_error": "In our only tests with gaps over 1 eV in r²SCAN, on three oxides and TiCoSb, whose gaps reach 2.2 eV, it fell short of all 14 measured coefficients, typically by a third."}, "notes": ["BoltzTraP2 interpolated the bands from 315 k-points that symmetry leaves distinct, and misses further points near the edges by about 1 meV.", "Each mass is that of one parabolic band with as many holes and the same conductivity or Seebeck coefficient.", "The values without an axis are for grains of all orientations side by side. In so low a symmetry the axes are the conductivity's principal ones, which are found anew at each doping and temperature.", "While one sign of carrier conducts, the coefficient depends on how the relaxation time changes with energy, and not on its length. The second set of values has scattering in proportion to the density of states, which in doped crystals missed measurements by more, nearly always falling short, and sometimes had the wrong sign.", "Doping only moves the Fermi level in the static crystal's bands, which is crude at 10²¹ per cm³. Phonon drag and polarons are left out, and whether the crystal can be so doped or so heated isn't calculated.", "The remaining notes are on the crystal's structure and ground state.", "r²SCAN+rVV10 puts Cu's and Ag's filled d levels too high, so such a compound's gap is typically 0.6 to 1.1 eV too narrow, and can close."], "caution": "Some of these results are doubtful; see the notes after them.", "values": {"net_doping_per_cm3": [1e+18, 1e+19, 1e+20, 1e+21], "seebeck_coefficient_microvolt_per_K": {"300 K": [423, 238, 118, 74], "600 K": [593, 399, 232, 114], "900 K": [690, 493, 304, 143]}, "seebeck_coefficient_with_scattering_by_density_of_states_microvolt_per_K": {"300 K": [338, 150, 23, -9], "600 K": [460, 265, 93, 2], "900 K": [550, 352, 165, 30]}, "seebeck_coefficient_by_axis_microvolt_per_K": {"best conducting": {"300 K": [408, 223, 100, 95], "600 K": [560, 366, 198, 136], "900 K": [662, 465, 281, 158]}, "second": {"300 K": [444, 258, 130, 51], "600 K": [609, 414, 240, 91], "900 K": [722, 524, 329, 123]}, "third": {"300 K": [442, 256, 145, 70], "600 K": [641, 446, 276, 111], "900 K": [696, 499, 308, 142]}}, "conductivity_over_relaxation_time_1e18_per_ohm_m_s": {"300 K": [0.051, 0.49, 3.7, 24], "600 K": [0.034, 0.33, 3.0, 20], "900 K": [0.023, 0.23, 2.2, 17]}, "conductivity_over_relaxation_time_by_axis_1e18_per_ohm_m_s": {"best conducting": {"300 K": [0.089, 0.83, 5.6, 27], "600 K": [0.049, 0.48, 3.9, 24], "900 K": [0.029, 0.29, 2.6, 20]}, "second": {"300 K": [0.035, 0.35, 3.1, 22], "600 K": [0.028, 0.27, 2.5, 19], "900 K": [0.021, 0.21, 2.1, 15]}, "third": {"300 K": [0.029, 0.28, 2.5, 21], "600 K": [0.025, 0.25, 2.4, 18], "900 K": [0.02, 0.2, 1.9, 15]}}, "fermi_level_below_the_valence_band_top_eV": {"300 K": [-0.06, 0.0, 0.1, 0.25], "600 K": [-0.21, -0.08, 0.05, 0.22], "900 K": [-0.4, -0.22, -0.03, 0.18]}, "conductivity_mass_in_electron_masses": {"300 K": [0.55, 0.58, 0.75, 1.2], "600 K": [0.83, 0.84, 0.95, 1.4], "900 K": [1.2, 1.2, 1.3, 1.7]}, "seebeck_mass_in_electron_masses": {"300 K": [0.58, 0.61, 0.95, 2.5], "600 K": [1.1, 1.1, 1.4, 2.1], "900 K": [1.5, 1.5, 1.6, 1.9]}, "highest_power_factor_over_relaxation_time_1e10_W_per_m_K2_s": {"300 K": 13, "600 K": 27, "900 K": 35}, "doping_at_that_power_factor_per_cm3": {"300 K": 1e+21, "600 K": 8e+20, "900 K": 7e+20}, "seebeck_coefficient_at_that_power_factor_microvolt_per_K": {"300 K": 74, "600 K": 126, "900 K": 163}, "with_a_coefficient_of_at_least_100_microvolt_per_K": {"highest_power_factor_over_relaxation_time_1e10_W_per_m_K2_s": {"300 K": 6.9}, "doping_at_that_power_factor_per_cm3": {"300 K": 2e+20}, "seebeck_coefficient_at_that_power_factor_microvolt_per_K": {"300 K": 100}}, "gap_of_these_bands_eV": 2.05}, "structure": {"cell": {"a": 8.705, "b": 8.71, "c": 7.09, "beta": 126.13}, "sites": [["Ag", "4a", 0, 0.1357, 0], ["Al", "4a", 0.023, 0.3859, 0.4986], ["Te", "4a", 0.1528, 0.1362, 0.7495], ["Se", "4a", 0.1247, 0.3927, 0.2487]], "relaxed_in": "r²SCAN+rVV10", "starting_structure": "a calculated one from the Open Quantum Materials Database"}, "ground_state": {"method": "r²SCAN+rVV10", "program": "dft", "energy_above_hull_meV_per_atom": 25, "magnetic_order": "none"}, "notes_on_the_results": {"notes": ["The bands are r²SCAN's, corrected by a fit to HSE06's own levels at 44 k-points. Near the edges the fit misses a point that is left out of it by about 3 meV, on average.", "The bands have a gap of 2.05 eV, against a gap of 1.63 eV in r²SCAN with spin–orbit coupling.", "Within 0.3 eV of their top, the valence bands have maxima at Γ (one valley), at the zone-boundary point k = (0, 1, 0) (one valley, 0.24 eV lower) and at Γ (one valley, 0.24 eV lower). Here k is in the reciprocal axes of the conventional cell. Valleys with a barrier of under 15 meV between them count as one.", "The highest power factor is sought among the dopings of 10¹⁷ to 10²¹ per cm³ that give the coefficient the carriers' own sign, and leave the Fermi level within 0.5 eV of the gap. At 300 K it is still rising at one of those limits. At 300 K its coefficient is under 100 μV/K in size, so the carriers' own conduction of heat would leave a poor thermoelectric."]}, "run_times": {"this_property": ["r²SCAN single point, 2 runs (8 atoms): 9 s (48 k-points) and 17 s (180 k-points) on 4 vCPUs (AMD EPYC).", "r²SCAN single point with band energies, 2 runs (8 atoms, 48 k-points): 8 s (bands at 5 k-points) and 24 s (bands at 106 k-points) on 4 vCPUs (AMD EPYC).", "r²SCAN+SOC single point with band energies, 8 runs (8 atoms, 48 k-points): from 7 s (bands at 5 k-points) to 66 s (bands at 83 k-points) on 16 vCPUs, summing to 4.0 min.", "Gaussian-process model of a hybrid's correction to the bands, 3 runs: 2 to 3 s each on 4 vCPUs (AMD EPYC), summing to 7 s.", "HSE06+SOC single point with band energies, 2 runs (8 atoms, 16 k-points, light settings): 2.9 min (bands at 16 k-points) and 3.7 min (bands at 20 k-points) on 16 vCPUs (Intel Xeon).", "BoltzTraP2, band interpolation and Boltzmann transport (8 atoms, 12 bands, 315 irreducible k-points): 25 s on 4 vCPUs (AMD EPYC).", "BoltzTraP2, band interpolation and search for valleys (8 atoms, 12 bands, 315 irreducible k-points): 18 s on 4 vCPUs (AMD EPYC).", "Together these used 2.9 vCPU-hours."]}}